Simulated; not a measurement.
{"formula": "In", "space_group": "Fm-3m", "property": "relaxed structure and ground state", "method": {"name": "r²SCAN+rVV10", "program": "dft", "in_general": "The crystal is relaxed with density functional theory in a plane-wave PAW code, using r²SCAN+rVV10, with spin. That is r²SCAN, a meta-GGA functional, with the nonlocal rVV10 term for dispersion forces. DFT starts from a learned potential's guess (PET-MAD or PET-OMat) where that lies near the starting structure, and from the starting structure too where the guess goes far. A few collinear magnetic orders are tried wherever a moment survives, and the relaxation keeps the starting symmetry unless such an order lowers it. All this is at 0 K, for perfectly ordered crystals, without zero-point energy, spin–orbit coupling or a Hubbard U."}, "values": {"volume_Å3_per_atom": 25.65, "density_g_per_cm3": 7.43, "formation_energy_eV_per_atom": 0.0, "cohesive_energy_eV_per_atom": 2.65, "band_gap_eV": 0.0, "magnetic_order": "none"}, "structure": {"cell": {"a": 4.682}, "sites": [["In", "4a", 0, 0, 0]], "relaxed_in": "r²SCAN+rVV10", "starting_structure": "a measured one from the Crystallography Open Database", "before_relaxation": {"space_group": "I4/mmm", "cell": {"a": 3.251, "c": 4.947}, "sites": [["In", "2a", 0, 0, 0]]}}, "measured": ["Measured at an unlisted temperature, in space group I4/mmm: a = 3.251 Å and c = 4.947 Å (Moshopoulou et al., Acta Crystallographica B, 2006; COD 2100456). The relaxed volume is 1.9% smaller. The relaxed crystal is more symmetric than the measured one: its cell's shape differs by strains of up to 4.9%."], "notes_on_the_results": {"notes": ["Relaxed In: space group Fm-3m, 1 atom in the primitive cell, 25.65 Å³ per atom, 7.43 g/cm³", "The crystal began in space group I4/mmm with 1 atom in the primitive cell, and ended within 0.03 Å of this higher symmetry.", "Neighbours: In has 12 In at 3.31 Å [cuboctahedron].", "Formation energy: 0.000 eV per atom, from fcc In (space group Fm-3m).", "Magnetism: no moments survive from a start with parallel spins.", "Band gap (r²SCAN+rVV10): none, so it is a metal. The density of states at the Fermi level, averaged over about 0.1 eV, is 0.43 per eV per atom."]}, "run_times": {"this_calculation": ["r²SCAN+rVV10 single point (1 atom, 7×7×7 k-mesh, spin-polarised): 13 s on 4 vCPUs (Intel Xeon).", "r²SCAN+rVV10 relaxation, 3 runs (1 atom): from 55 s (15×15×15 k-mesh, 6 steps) to 95 s (3,456 k-points, 14 steps) on 4 vCPUs (Intel Xeon), summing to 3.8 min.", "r²SCAN+rVV10 single point with band energies (1 atom, 12×12×12 k-mesh, bands at 256 k-points): 8 s on 4 vCPUs (Intel Xeon).", "Together these used 17 vCPU-minutes."]}}